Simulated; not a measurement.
{"formula": "Sc4IrZnGa2", "space_group": "R-3m", "property": "relaxed structure and formation energy", "method": {"name": "r²SCAN", "program": "dft", "known_error": "On alloys and other crystals with few anions or none in our tests, it missed measured formation enthalpies by 0.05 eV per atom and volumes by 1.5% on average. Its competing phases and elements may have used any of our builds. Put on one zero, their energies agreed within 0.13 meV per atom in nine of ten, but about one magnetic run in fifty ended in another state."}, "notes": ["A learned potential took the relaxation's first steps, and DFT finished it. No distortion of lower symmetry was looked for, except any that an order of spins or orbitals brings, so the crystal may be unstable against one.", "The values with spin–orbit coupling rest on a further run, with no atom moved. All the others leave it out.", "The hull is built from a list of measured and predicted phases of these elements, in the same method. Most of those were relaxed by a learned potential and then loosely by DFT, which in a few left the potential's cell as it was.", "In our tests the cohesive energies of 22 transition metals missed by 0.4 eV per atom on average, and a compound carries its elements' errors in proportion.", "The states at the Fermi level are averaged over about 0.1 eV.", "A label such as Sc1 counts that element's sites, in the structure's order.", "The formation energy is relative to hcp Sc (ferromagnetic in r²SCAN, unlike the real metal; the moments lower that metal by about 40 meV per Sc atom), fcc Ir, hcp Zn and α-Ga.", "Our list of phases has no other structure of this formula, so none was compared."], "structure": {"cell": {"a": 4.676, "c": 22.815}, "sites": [["Sc", "6c", 0, 0, 0.1213], ["Sc", "6c", 0, 0, 0.3722], ["Ir", "3a", 0, 0, 0], ["Zn", "3b", 0, 0, 0.5], ["Ga", "6c", 0, 0, 0.2462]], "relaxed_in": "r²SCAN", "before_relaxation": {"source": "a calculated one from the Alexandria database", "space_group": "R-3m", "cell": {"a": 4.698, "c": 22.952}, "sites": [["Sc", "6c", 0, 0, 0.1215], ["Sc", "6c", 0, 0, 0.3722], ["Ir", "3a", 0, 0, 0], ["Zn", "3b", 0, 0, 0.5], ["Ga", "6c", 0, 0, 0.2464]]}}, "values": {"formation_energy_eV_per_atom": -0.722, "energy_above_hull_meV_per_atom": 22, "cohesive_energy_eV_per_atom": 4.52, "band_gap_eV": 0.0, "states_at_fermi_level_per_eV_per_atom": 0.42, "unenhanced_sommerfeld_coefficient_mJ_per_K2_per_mol_of_atoms": 0.98, "density_g_per_cm3": 6.65, "volume_Å3_per_atom": 18.0, "magnetic_order": "none", "formation_energy_with_spin_orbit_eV_per_atom": -0.719, "band_gap_with_spin_orbit_eV": 0.0, "states_at_fermi_level_with_spin_orbit_per_eV_per_atom": 0.42, "dimensions_of_bonding": 3, "is_polar": false, "nearest_neighbours_Å": {"Sc–Ir": 2.77, "Sc–Ga": 2.81, "Sc–Zn": 2.89}, "neighbours": {"Sc1": "1 Ir at 2.77 Å, 4 Ga (3 at 2.81 and 1 at 2.85 Å), 3 Zn at 2.89 Å and 6 Sc (3 at 3.29 and 3 at 3.40 Å)", "Sc2": "3 Ir at 2.84 Å, 4 Ga (1 at 2.87 and 3 at 2.92 Å), 1 Zn at 2.92 Å and 6 Sc (3 at 3.23 and 3 at 3.29 Å)", "Ir": "8 Sc (2 at 2.77 and 6 at 2.84 Å) [cube]", "Zn": "8 Sc (6 at 2.89 and 2 at 2.92 Å) and 6 Ga at 3.25 Å", "Ga": "8 Sc at 2.81 to 2.92 Å and 3 Zn at 3.25 Å"}, "shortest_distances_of_other_pairs_Å": {"Ir–Ga": 3.35}, "lowest_mixture_of_other_formulas": [{"formula": "Sc3Ga2", "space_group": "I4/mcm", "share_of_atoms": 0.417, "formation_energy_eV_per_atom": -0.643, "structure_is_from": "the Materials Project"}, {"formula": "Sc4Ir3Zn", "space_group": "R-3m", "share_of_atoms": 0.333, "formation_energy_eV_per_atom": -0.968, "structure_is_by_analogy": true}, {"formula": "ScZnGa", "space_group": "P6_3mc", "share_of_atoms": 0.25, "formation_energy_eV_per_atom": -0.617, "structure_is_from": "our own calculations"}], "energy_above_that_mixture_meV_per_atom": 22}, "notes_on_the_results": {"notes": ["No lower state came from starting with parallel or opposed spins."]}, "run_times": {"relaxation_and_ground_state": ["The learned potential PET-MAD, first guess at the structure, which DFT may not use (8 atoms): 14 s on 4 vCPUs (AMD EPYC).", "r²SCAN single point, 7 runs: from 9 s (8 atoms, 64 k-points, spin-polarised) to 29 s (16 atoms, 128 k-points, spin-polarised, light settings) on 4 vCPUs (AMD EPYC), summing to 1.8 min.", "r²SCAN single point, 2 runs (16 atoms, 128 k-points, spin-polarised, light settings): 14 to 18 s each on 16 vCPUs (AMD EPYC).", "r²SCAN relaxation (8 atoms, 256 k-points, 5 steps): 20 s on 4 vCPUs (AMD EPYC).", "r²SCAN single point with band energies (8 atoms, 338 k-points, bands at 154 k-points): 13 s on 4 vCPUs (AMD EPYC).", "r²SCAN single point with density of states (8 atoms, 196 k-points, 1,568-point k-mesh for the density of states): 23 s on 4 vCPUs (AMD EPYC).", "r²SCAN+SOC single point with density of states (8 atoms, 196 k-points, 1,568-point k-mesh for the density of states): 28 s on 16 vCPUs (AMD EPYC).", "Together these used 28 vCPU-minutes."]}}